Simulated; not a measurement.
{"formula": "La2C2Bi", "space_group": "C2/c", "property": "orbital make-up of the electronic states", "method": {"name": "r²SCAN, with Löwdin's projections of the states", "program": "our DFT code", "known_error": "In our tests on 61 crystals, our DFT code and VASP agreed within 0.05 eV on a centre and 1 point on a share nine times in ten, but another choice of orbitals often changes a share by 10 to 60% of itself, and typically moves a centre by 0.1 eV, or by 0.3 for an early metal's d and 0.7 for a metal's p."}, "notes": ["Our DFT code projects the states on free atoms' orbitals, made orthogonal by Löwdin's method, and our own script averages over energy, so counts and shares are approximate.", "A shell's centre is the mean energy of the middle 80% of its filled states, over all its element's atoms, and its marks are the means around their 10% and 90% points. Its count includes its share of the bonds, so a formally empty shell has one too.", "Energies are from the Fermi level, and states are counted down to −12 eV, or −17 for La 5d, C 2p, Bi 6s and Bi 6p. A shell may have gaps between its marks, so its centre is a mean and needn't be a level. Weight in a distant band can pull a mark far out, and the centre too.", "Densities of states are of both spins, and are converged to about 5%, except beside narrow peaks and in dips. Those at the Fermi level are averaged over about 0.1 eV, so beside a steep edge they take in its tail.", "The rest of the states lies in shells that aren't named, such as most elements' outer s, or in no orbital, as between the atoms. Most metals' empty p shells aren't projected on, so their neighbours' counts and shares take in part of that weight.", "The d shell of La is wide enough to take in part of the neighbours' states, so its weight in the filled states and at the Fermi level can be too high.", "The f shell of La is empty in the free atom, so its count is mixed in from other states, and its weight in the filled states and at the Fermi level depends much on the projection.", "These states are calculated without spin–orbit coupling, which would split Bi 6p."], "structure": {"cell": {"a": 14.539, "b": 4.477, "c": 7.864, "beta": 102.29}, "sites": [["La", "8f", 0.1418, 0.1939, 0.1295], ["C", "8f", 0.2385, 0.3538, 0.5481], ["Bi", "4e", 0, 0.7003, 0.25]], "relaxed_in": "r²SCAN", "starting_structure": "a calculated one from the Alexandria database"}, "values": {"filled_shells": {"La 5d": {"electrons_per_atom": 1.8, "centre_eV": -2.68, "lower_mark_eV": -7.8, "upper_mark_eV": -0.4}, "La 4f": {"electrons_per_atom": 0.2, "centre_eV": -1.73, "lower_mark_eV": -5.4, "upper_mark_eV": -0.1}, "C 2p": {"electrons_per_atom": 3.0, "centre_eV": -4.56, "lower_mark_eV": -9.3, "upper_mark_eV": -2.7}, "Bi 6s": {"electrons_per_atom": 1.6, "centre_eV": -10.26, "lower_mark_eV": -10.4, "upper_mark_eV": -10.0}, "Bi 6p": {"electrons_per_atom": 3.7, "centre_eV": -1.66, "lower_mark_eV": -2.5, "upper_mark_eV": -0.8}}, "states_at_the_fermi_level_per_eV_per_atom": 0.46, "mean_states_per_eV_per_atom_in_ranges_from_the_fermi_level": {"−1.5 to 0 eV": 0.41, "−0.3 to 0 eV": 0.45, "0 to 0.3 eV": 0.39, "0 to 1.5 eV": 0.47}, "shares_at_the_fermi_level_percent": {"La 5d": 50, "C 2p": 23, "Bi 6p": 12, "La 4f": 11, "the rest": 3}, "states_at_the_fermi_level_per_eV_per_atom_of_its_element": {"La 5d": 0.58, "La 4f": 0.13, "C 2p": 0.26, "Bi 6s": 0.005, "Bi 6p": 0.28}}, "ground_state": {"method": "r²SCAN", "program": "our DFT code", "energy_above_hull_meV_per_atom": 93, "magnetic_order": "none"}, "notes_on_the_results": {"notes": ["Within 1.5 eV of the Fermi level the density of states, per eV and atom and averaged over about 0.1 eV, is highest (0.97) at the upper end of that range. Within 1.5 eV of the Fermi level it is lowest (0.19) at −0.50 eV."]}, "run_times": {"this_property": ["Our DFT code, r²SCAN single point with density of states (10 atoms, 320 k-points, 2,025-point k-mesh for the density of states): 47 s on 16 vCPUs (AMD EPYC)."]}}